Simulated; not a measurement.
{"fragment": "Al(CH3)F2", "formula": "AlCH3F2", "face": "IrAl(110)", "about": "Part of a network of reactions for the thermal atomic layer deposition of IrAl on itself. The slab was cut from the crystal at rev-vdW-DF2's lattice (a = 3.006 Å), and is 6.5 Å thick, with its lowest 50% of atoms held and Al and Ir outermost. In rev-vdW-DF2 it had the lowest surface energy, by only 1 to 3%, of 8 endings of 5 low-index faces that aren't polar, each in its smallest cell, at chemical potentials midway between those of the film's equilibria with its two neighbouring solids. In rev-vdW-DF2's tests of this slab with Cl, CO and an adatom, a finer k-mesh than the energies' moved an energy of adsorption by up to 0.04 eV (2.2%), a wider cell (where the site was the same) by 0.02 eV (1.0%), and more held layers by 0.08 eV (4.1%), where the percentages are of those energies' mean size.", "method": "Plane-wave PAW DFT. rev-vdW-DF2 made the structures and vibrations, from starts that learned potentials proposed, and r²SCAN+rVV10, optB88-vdW and RPBE are single points on those structures. optB88-vdW is close kin to rev-vdW-DF2, so their agreement shows little, and RPBE has no dispersion, so it binds large fragments too weakly. A star marks what is adsorbed. Each fragment is alone in its cell on a clean face, where a film that grows is crowded and rough. Energies are electronic, with no zero-point energy unless they say so. The slab is Al32Ir32, with its lowest 32 atoms held, in a cell of 1.02 nm² by 25 Å, with a dipole correction. Its k-mesh is 2×2 shifted for structures and 3×3 for energies, which are extrapolated from a Gaussian smearing of 0.2 eV. Each energy had a search for lower electronic states. rev-vdW-DF2's also tested for a magnet, and the other methods have spin only where it found one. Free molecules and solids were relaxed in rev-vdW-DF2 too, in cells and meshes of their own, and each method has one cutoff for them and the slab. Atoms count as bonded within 1.22 times the sum of their covalent radii plus 0.1 Å, and hollows of different stacking aren't told apart. Wavenumbers are with the slab held still, so by the reduced mass the stretch of a bond to one of its atoms is too low, by up to about half where that atom is much the lighter.", "search": "The learned potential PET-MAD relaxed 112 starts, which were made by docking it at random sites. It then tried 64 changes to the lowest. Another learned potential relaxed 144 more starts. DFT relaxed 5 of the proposed structures.", "known_errors": ["Against 9 binding energies of H, O and small molecules on Ru, Rh and Ir, derived from measurements, the mean absolute error was 0.33 eV (29% of the mean size) in rev-vdW-DF2, 0.49 (43%) in r²SCAN+rVV10, 0.33 (29%) in optB88-vdW and 0.29 (25%) in RPBE. In rev-vdW-DF2, all of them were too strong. RPBE's error is mostly that of NH₃ and two alkanes, which it binds too weakly or not at all. In rev-vdW-DF2, 7 differences between them of over 0.2 eV (0.61 on average) were 25% off, and 100% had the right sign. So rev-vdW-DF2 missed our pass mark (0.2 eV and 25%, with differences under 50% off and 85% right in sign). Trends between faces are barely tested. No measured case had a halogen, a precursor or a large ligand, or was on Mo or a compound.", "In all 26 whole reactions that were checked against tabulated enthalpies (of metal halides, carbonyls and RuO₄), all four methods put the way from the gaseous precursor to the film too far uphill, by a mean 1.6 to 1.9 eV a molecule (47% to 57% of the mean size). Their spread doesn't show this error, and how it's shared among the steps is unknown.", "A random 75 early fragments were searched again, about three times as hard and from another seed. In rev-vdW-DF2 that found a state over 0.1 eV lower (3% of a mean formation energy) in 6 of them, by at most 0.8 eV. The larger ones among them had had about 50 to 65 starts on PET-MAD, where later ones have 112."], "adsorption_energy_eV": {"reaction": "Al(CH3)F2(g) → Al(CH3)F2*", "rev-vdW-DF2": -2.03, "r²SCAN+rVV10": -2.31, "optB88-vdW": -2.13, "RPBE": -1.3, "range": "1.01 eV, 52% of their mean size (0.28 eV without RPBE)", "signs": "agree"}, "formation_energy_eV": {"reaction": "Al(solid) + CH4(g) + 2 HF(g) → Al(CH3)F2* + 1.5 H2(g)", "rev-vdW-DF2": -4.09, "r²SCAN+rVV10": -4.34, "optB88-vdW": -4.48, "RPBE": -3.18, "range": "1.30 eV, 32% of their mean size (0.39 eV without RPBE)", "signs": "agree"}, "desorption": {"about": "Whole, by detailed balance with an ideal gas, assuming that every collision sticks with no barrier, on 15 sites a nm². It may react sooner. The adsorbate's atoms vibrate harmonically on a rigid slab, with imaginary modes and those under 50 cm⁻¹ raised to that, which understates the entropy of what is loosely bound.", "°C": [200, 300, 400], "rev-vdW-DF2_zero_point_change_on_adsorbing_eV": 0.02, "free_energy_of_adsorption_at_10_Pa_eV": {"rev-vdW-DF2": [-0.66, -0.39, -0.12], "r²SCAN+rVV10": [-0.94, -0.66, -0.39], "optB88-vdW": [-0.76, -0.49, -0.22], "RPBE": [0.07, 0.35, 0.62]}, "log10_rate_constant_per_s": {"rev-vdW-DF2": [-3.1, 0.5, 3.0], "r²SCAN+rVV10": [-6.0, -1.9, 0.9], "optB88-vdW": [-4.2, -0.4, 2.3], "RPBE": [4.7, 7.0, 8.5], "range": [10.7, 8.9, 7.6], "range_without_RPBE": [2.9, 2.4, 2.1]}}, "in_rev-vdW-DF2": {"bonded": "Al to 2 Al and 1 Ir; F to 1 Al (×2)", "bonds_to_the_slab_Å": {"Al1–Ir(s)": [2.49], "Al1–Al(s)": [2.87, 2.87], "F6–Al(s)": [1.9], "F7–Al(s)": [1.9]}, "own_bonds_Å": {"Al1–C2": 1.94, "C2–H3": 1.1, "C2–H4": 1.1, "C2–H5": 1.1, "Al1–F6": 1.83, "Al1–F7": 1.83}, "bader_charge_e": -0.28, "bader_charges_e": {"Al1": 2.31, "C2": -0.72, "H3": 0.0, "H4": 0.01, "H5": 0.01, "F6": -0.94, "F7": -0.94}, "work_function_eV": {"clean": 5.22, "with_it": 5.22}, "d_band_centre_of_the_bonded_atoms_when_clean_eV": -1.69, "largest_move_of_a_slab_atom_Å": 0.26, "wavenumbers_cm-1": "71 88 103 122 141 185 233 241 311 368 464 478 656 665 672 1183 1398 1402 2935 3012 3013", "poses_and_their_eV_above_it_on_the_structures_mesh": [["Al to 2 Al and 1 Ir; F to 1 Al (×2)", 0.0], ["Al to 2 Al and 1 Ir; F to 1 Al (×2)", 0.15], ["Al to 2 Al and 2 Ir; C to 1 Ir; F to 1 Al", 0.18]], "structure_Å": "Al1 0.00 0.00 2.19; C2 -0.82 0.59 3.85; H3 -1.88 0.29 3.90; H4 -0.31 0.16 4.73; H5 -0.79 1.69 3.94; F6 1.79 0.37 2.13; F7 0.24 -1.82 2.13; Al(s) 2.08 0.41 0.26; Al(s) 0.31 -2.10 0.26; Ir(s) -0.55 0.39 -0.20"}, "run_times": ["a search for a fragment's poses with the learned potential PET-MAD (71 atoms): 271 s on 16 vCPUs (AMD EPYC).", "relaxations with a learned potential, and not DFT (71 atoms): 20 s on one shared H100.", "rev-vdW-DF2 relaxation of a slab, 6 runs (64 to 71 atoms): 18 to 187 s each on 16 vCPUs (AMD EPYC, Intel Xeon).", "rev-vdW-DF2 single point on a slab, with a search for lower electronic states, 3 runs (64 to 71 atoms): 13 to 394 s each on 16 vCPUs (AMD EPYC).", "r²SCAN+rVV10 single point on a slab, with a search for lower electronic states, 2 runs (64 to 71 atoms): 79 to 208 s each on 16 vCPUs (AMD EPYC, Intel Xeon).", "optB88-vdW single point on a slab, with a search for lower electronic states, 2 runs (64 to 71 atoms): 30 to 66 s each on 16 vCPUs (AMD EPYC, Intel Xeon).", "RPBE single point on a slab, with a search for lower electronic states, 2 runs (64 to 71 atoms): 19 to 47 s each on 16 vCPUs (AMD EPYC).", "rev-vdW-DF2 force constants of an adsorbate by finite differences in the DFT code, 2 runs (71 atoms): 163 to 226 s each on 16 vCPUs (AMD EPYC)."]}